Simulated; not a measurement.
{"formula": "La12Rh2Ir5", "space_group": "C2/m", "property": "electric field gradients and quadrupole couplings", "method": {"name": "r²SCAN", "program": "dft", "known_error": "These runs use's own PAW data, which differ from the ground state's."}, "notes": ["The gradients are for atoms at rest. Vzz is the tensor's principal value of largest size. A coupling is the size of eQVzz/h, for the isotope's tabulated quadrupole moment Q (Stone, IAEA, INDC(NDS)-0833, 2021). A site's number counts its element's sites in the structure's order.", "Spin–orbit coupling is left out, which can move the gradients at and beside Ir. In our tests it moved some heavy elements' by next to nothing, and Bi's in Bi₂Se₃ by over half."], "caution": "Some of these results are doubtful; see the notes after them.", "structure": {"cell": {"a": 15.443, "b": 7.838, "c": 10.077, "beta": 107.48}, "sites": [["La", "4i", 0.0751, 0, 0.8256], ["La", "4i", 0.4771, 0, 0.1782], ["La", "8j", 0.1337, 0.2476, 0.5183], ["La", "8j", 0.1862, 0.2577, 0.1428], ["Rh", "4g", 0, 0.2101, 0], ["Ir", "2c", 0, 0, 0.5], ["Ir", "4i", 0.2795, 0, 0.0511], ["Ir", "4i", 0.3002, 0, 0.6262]], "relaxed_in": "r²SCAN", "starting_structure": "a calculated one from the Alexandria database"}, "values": {"sites": {"La1": {"Vzz_1e21_V_per_m2": -11.1, "asymmetry": 0.75, "isotope": "139La", "quadrupole_coupling_size_MHz": 55.1, "highest_NQR_line_MHz": 11.1}, "La2": {"Vzz_1e21_V_per_m2": -7.74, "asymmetry": 0.54, "isotope": "139La", "quadrupole_coupling_size_MHz": 38.6, "highest_NQR_line_MHz": 8.01}, "La3": {"Vzz_1e21_V_per_m2": 6.54, "asymmetry": 0.13, "isotope": "139La", "quadrupole_coupling_size_MHz": 32.6, "highest_NQR_line_MHz": 6.97}, "La4": {"Vzz_1e21_V_per_m2": 6.4, "asymmetry": 0.76, "isotope": "139La", "quadrupole_coupling_size_MHz": 31.9, "highest_NQR_line_MHz": 6.41}, "Rh": {"Vzz_1e21_V_per_m2": -5.77, "asymmetry": 0.77}, "Ir1": {"Vzz_1e21_V_per_m2": -34.5, "asymmetry": 0.24, "Vzz_axis": "at 86° to its shortest bond (to La)", "isotope": "191Ir", "quadrupole_coupling_size_MHz": 681, "highest_NQR_line_MHz": 344}, "Ir2": {"Vzz_1e21_V_per_m2": -20.9, "asymmetry": 0.38, "Vzz_axis": "at 82° to its shortest bond (to La)", "isotope": "191Ir", "quadrupole_coupling_size_MHz": 412, "highest_NQR_line_MHz": 211}, "Ir3": {"Vzz_1e21_V_per_m2": -21.4, "asymmetry": 0.12, "Vzz_axis": "at 79° to its shortest bond (to La)", "isotope": "191Ir", "quadrupole_coupling_size_MHz": 422, "highest_NQR_line_MHz": 211}}}, "ground_state": {"method": "r²SCAN", "program": "dft", "energy_above_hull_meV_per_atom": 67, "magnetic_order": "none"}, "notes_on_the_results": {"notes": ["By Löwdin's projections in the DFT code, Ir1's d orbitals hold 8.06 electrons, and dxy + dx²−y² − (dxz + dyz)/2 − dz² is −0.05, with z along the axis of Vzz; Ir2's d orbitals hold 8.13 electrons, and dxy + dx²−y² − (dxz + dyz)/2 − dz² is −0.01, with z along the axis of Vzz; Ir3's d orbitals hold 8.12 electrons, and dxy + dx²−y² − (dxz + dyz)/2 − dz² is −0.05, with z along the axis of Vzz. These counts move charge from anions to cations, so they compare only between sites with like neighbours, and to about 0.03 electron. A positive imbalance makes Vzz more positive, but uneven p orbitals, which aren't counted, often outweigh it.", "The gradient at Ir1, Ir2 and Ir3 is less sure than the known error says.", "At La1, La2, La3, La4 and Rh, a coarser mesh of k-points may change the gradient by up to a quarter, or by 0.04 × 10²¹ V/m² where it is small."]}, "run_times": {"this_property": ["r²SCAN single point with electric field gradients (19 atoms, 384 k-points): 78 s on 16 vCPUs (Intel Xeon).", "r²SCAN single point with electric field gradients on a coarser k-mesh as a check (19 atoms, 192 k-points): 5.0 min on 4 vCPUs (Intel Xeon).", "r²SCAN single point (19 atoms, 192 k-points): 72 s on 16 vCPUs (Intel Xeon).", "Together these used 60 vCPU-minutes."]}}